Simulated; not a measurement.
{"formula": "Mg6GeO8", "space_group": "Fm-3m", "property": "band gap's change with temperature", "method": {"name": "the non-adiabatic theory of Allen, Heine and Cardona, with r²SCAN's electrons and harmonic phonons from displaced atoms in a supercell, and a learned potential's thermal expansion", "program": "VASP 6.6.1, with our DFT code for the Born charges, the electronic permittivity and the expansion's effect on the gap; UPET 0.3.1 for the learned potentials; phonopy 4.13.0 to test the phonons; and our own scripts for the force constants, the longest polar waves, Fröhlich's estimate and the expansion", "known_error": "In our tests on tetrahedral group IV, III–V and II–VI semiconductors, 12 slopes near 300 K were typically 12% off measurement, mostly too gentle, and 15 zero-point shifts 40% off (most against the values in Miglio et al., arXiv:2011.12765), mostly too large in size, but other crystals may err far more: in LiH the method missed nearly all of the gap's measured fall from 0 to 300 K."}, "notes": ["Each shift, and each change of the cell, is from the static crystal, whose atoms are at rest. A band edge's shift is positive upward in energy. The edges' wave vectors are the ground state's, and a real or warm crystal may order its valleys otherwise. Excitons, spin–orbit coupling and the phonons' anharmonicity are left out.", "The thermal expansion is by the quasi-harmonic approximation to first order, in the learned potential PET-OMAD, on a structure that the potential relaxed and DFT didn't. Its strains are put on the cell that is given, and DFT gives their effect on the gap.", "Such potentials' expansions are typically 10 to 20% off measurement, and sometimes far more.", "The phonons were calculated in one supercell, of 120 atoms and with one wave vector for its electrons, and interpolated to a mesh of 12×12×12, with a correction for longer polar waves.", "A broadening of the levels by 20 meV leaves the polar phonons' part of the slope unsure by about 20%, and usually too steep.", "Fröhlich's binding, αħω, is what the field of the polar phonons alone would give a carrier at its band edge, and is only for comparison. Its mass is the square of the mean of √m over directions and over the edge's bands, a polar phonon's energy from the edge.", "The gap at 300 K is the ground state's gap plus the shift, so it has that gap's error.", "The remaining notes are on the crystal's structure and ground state.", "The gap in r²SCAN is typically 20 to 30% too narrow, by our tests."], "structure": {"cell": {"a": 8.386}, "sites": [["Mg", "24d", 0, 0.25, 0.25], ["Ge", "4a", 0, 0, 0], ["O", "8c", 0.25, 0.25, 0.25], ["O", "24e", 0.2274, 0, 0]], "relaxed_in": "r²SCAN", "starting_structure": "a calculated one from the Alexandria database"}, "values": {"slope_at_300_K_meV_per_K": -0.83, "zero_point_shift_meV": -709, "shift_at_300_K_meV": -816, "change_from_0_to_300_K_meV": -107, "band_gap_at_300_K_in_r²SCAN_eV": 4.34, "by_vibrations_at_a_fixed_lattice": {"slope_at_300_K_meV_per_K": -0.63, "zero_point_shift_meV": -635, "shift_at_300_K_meV": -711}, "by_thermal_expansion": {"slope_at_300_K_meV_per_K": -0.21, "zero_point_shift_meV": -75, "shift_at_300_K_meV": -105}, "valence_edge_at_a_fixed_lattice": {"at": "Γ", "slope_at_300_K_meV_per_K": 0.34, "zero_point_shift_meV": 411, "shift_at_300_K_meV": 454}, "conduction_edge_at_a_fixed_lattice": {"at": "Γ", "slope_at_300_K_meV_per_K": -0.28, "zero_point_shift_meV": -223, "shift_at_300_K_meV": -257}, "frohlich_coupling": {"hole": 5.3, "electron": 1.7}, "frohlich_binding_meV": {"hole": 461, "electron": 148}, "frohlich_mass_m_e": {"hole": 3.7, "electron": 0.38}, "mean_electronic_permittivity": 3.0, "mean_static_permittivity": 8.7, "mean_polar_phonon_meV": 88, "mean_phonon_meV": 51, "rms_displacement_along_one_axis_pm": {"O": {"0 K": 5.0, "300 K": 6.3}, "Mg": {"0 K": 4.8, "300 K": 6.6}, "Ge": {"0 K": 3.2, "300 K": 5.0}}, "volume_change_in_a_learned_potential_percent": {"0 K": 1.12, "300 K": 1.58}}, "ground_state": {"method": "r²SCAN", "program": "our DFT code", "energy_above_hull_meV_per_atom": 11, "band_gap_eV": 5.15, "magnetic_order": "none"}, "notes_on_the_results": {"notes": ["A second learned potential, PET-MAD, gives its own expansion, likewise of a structure that it relaxed, which moves the gap by −81 meV at 0 K and −113 meV at 300 K, with a slope of −0.221 meV/K.", "Halving that mesh moves the shifts at 0 and 300 K by 36 and 28 meV, and the slope by 0.09 meV/K.", "In VASP's runs for the vibrations, the gap between the wave vectors of the ground state's edges is 5.12 eV before any shift."]}, "run_times": {"this_property": ["Our DFT code, r²SCAN single point, 8 runs (15 atoms): from 6 s (4×4×4 k-mesh) to 9 s (7×7×7 k-mesh) on 4 vCPUs (AMD EPYC), summing to 63 s.", "Our DFT code, r²SCAN DFPT permittivity and Born charges with their ground state (15 atoms, 4×4×4 k-mesh, further k-points of its own for the field's response): 17 s on 4 vCPUs (Intel Xeon).", "The learned potential PET-OMAD, relaxation, and quasi-harmonic phonons in supercells (15-atom unit cell): 44 s on 4 vCPUs (Intel Xeon).", "Our DFT code, r²SCAN single point with band energies, 8 runs (15 atoms, 4×4×4 k-mesh): from 6 s (bands at 4 k-points) to 9 s (bands at 22 k-points) on 4 vCPUs (AMD EPYC), summing to 61 s.", "The learned potential PET-MAD, relaxation, and quasi-harmonic phonons in supercells (15-atom unit cell): 60 s on 4 vCPUs (Intel Xeon)."]}}